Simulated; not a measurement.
{"formula": "W2MoTe2Se4", "space_group": "P3m1", "property": "refractive index and optical absorption", "method": {"name": "r²SCAN+rVV10 by independent particles, moved to HSE06's gap, without excitons, local fields, phonons or spin–orbit coupling", "program": "dft", "known_error": "In our tests on 54 crystals with direct gaps over 1.2 eV, it missed the refractive index measured below the gap by 3% on average, while Abbe numbers were about a quarter too high, and absorption near the edge was often only half the measured."}, "notes": ["Local fields would lower the index and the absorption most for light polarised perpendicular to its layers. In our tests on four layered semiconductors, that index less the one within the layers was 0.2 to 0.6 too high, so a large birefringence may be half the real one, and a small one many times too small or of the wrong sign. If p, d or f levels of W and Te form a band edge, spin–orbit coupling mixes them, which can brighten a weak or forbidden transition, though not one that parity forbids, and can shrink the spread between polarisations.", "The onsets share the error of HSE06's gap. In our tests on 150 semiconductors to which it gave 1 to 4 eV, HSE06 missed the measured gap by 0.3 eV on average, and was up to about 1 eV too narrow in ionic ones.", "The remaining notes are on the crystal's structure and ground state.", "Without spin–orbit coupling, a narrow gap in r²SCAN+rVV10 of a compound of Sb, Te, Hg or Tl can be too wide as well as too narrow."], "caution": "Some of these results are doubtful; see the notes after them.", "values": {"refractive_index_at_long_wavelengths": 3.59, "electronic_permittivity": 12.9, "refractive_index_at_589_nm": 4.07, "refractive_index_at_589_nm_by_polarisation": {"across c": 4.42, "along c": 3.39}, "birefringence_at_long_wavelengths": 0.798, "birefringence_at_589_nm": 1.034, "abbe_number": null, "onset_of_direct_absorption_at_1_per_μm_eV": 1.65, "onset_above_band_gap_eV": 0.5, "onset_of_direct_absorption_at_10_per_μm_eV": 1.73, "direct_absorption_at_589_nm_per_μm": 23, "efficiency_of_an_ideal_solar_cell_0.5_μm_thick_by_direct_absorption_percent": 19.4}, "structure": {"cell": {"a": 3.372, "c": 20.933}, "sites": [["W", "1a", 0, 0, 0], ["W", "1b", "1/3", "2/3", 0.311], ["Mo", "1a", 0, 0, 0.6403], ["Te", "1b", "1/3", "2/3", 0.5514], ["Te", "1b", "1/3", "2/3", 0.7292], ["Se", "1a", 0, 0, 0.2327], ["Se", "1a", 0, 0, 0.3894], ["Se", "1b", "1/3", "2/3", 0.0784], ["Se", "1b", "1/3", "2/3", 0.9216]], "relaxed_in": "r²SCAN+rVV10", "starting_structure": "a calculated one from the Alexandria database"}, "ground_state": {"method": "r²SCAN+rVV10", "program": "dft", "energy_above_hull_meV_per_atom": 40, "magnetic_order": "none"}, "notes_on_the_results": {"notes": ["Every transition is moved up by 0.31 eV, which makes the least direct gap 1.25 eV, as in HSE06. The band gap in HSE06 is 1.15 eV, and without phonons nothing is absorbed between the two.", "The transition across r²SCAN+rVV10's least direct gap, at H, is weak: its Kane energy 2|p|²/m is 0.04 eV, as a mean over polarisations (0.05 across c and 0.00 along c). That is summed over the 2 transitions within about 0.03 eV of the lowest. The first transition at that point whose mean Kane energy is 1 eV or more lies 0.48 eV higher.", "Direct absorption that is under 1 per μm, but can still matter in a thick piece, begins at the least direct gap of 1.25 eV.", "Some polarisation reaches 1 per μm at 1.64 eV, and at 1.91 eV all of them do, a spread of 0.26 eV. By axis, it is first reached at 1.64 eV across c and 1.91 eV along c.", "Up to 8 eV, the mean ε₂, smoothed by 0.1 eV, has peaks of 9.4 at 2.1 eV, 15 at 3.4 eV and 15 at 4.9 eV.", "Light of 589 nm lies above the direct gap, so the index there is the real part of a complex one, which we haven't tested and which can change fast with the wavelength. The mean index doesn't rise from 656 nm to 486, where it is 4.38 and 3.91, so it has no Abbe number.", "Sunlight (AM1.5G) offers 42.7 mA/cm² above the band gap of 1.15 eV, of which a film 500 nm thick on a mirror, with no reflection at its front, absorbs 25.2 by direct transitions. With only the radiative loss of a perfect absorber with that gap, a film's efficiency would be 19.4%.", "Spin–orbit coupling, which is left out, narrows the least direct gap by 0.19 eV, and may move the onsets by as much."]}, "run_times": {"this_property": ["HSE06 single point with band energies (9 atoms, 144 k-points, bands at 4 k-points): 73 s on 16 vCPUs (AMD EPYC).", "HSE06 single point (9 atoms, 144 k-points): 31 s on 16 vCPUs (AMD EPYC).", "r²SCAN+rVV10 single point with independent-particle optics (9 atoms, 225 k-points, 123 bands, k·p interpolation between the k-points): 58 s on 4 vCPUs (AMD EPYC).", "r²SCAN+rVV10 single point with independent-particle optics (9 atoms, 225 k-points, 1 k-point for the optics, 29 empty bands): 55 s on 4 vCPUs (AMD EPYC).", "Together these used 35 vCPU-minutes."]}}